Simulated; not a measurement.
{"formula": "Sc2Ir2Ga3Al", "space_group": "Cm", "property": "Mössbauer parameters", "of": {"nucleus": "193Ir"}, "method": {"name": "r²SCAN", "program": "dft", "known_error": "These runs use's own PAW data, which differ from the ground state's."}, "notes": ["Spin–orbit coupling is left out, which can move the gradients at and beside Ir. In our tests it moved some heavy elements' by next to nothing, and Bi's in Bi₂Se₃ by over half."], "values": {"sites": {"Ir1": {"isomer_shift_mm_per_s": 0.9, "quadrupole_splitting_mm_per_s": 1.7, "Vzz_1e21_V_per_m2": 10.4, "asymmetry": 0.62, "Vzz_axis": "at 47° to its shortest bond (to Ga)"}, "Ir2": {"isomer_shift_mm_per_s": 0.79, "quadrupole_splitting_mm_per_s": 1.74, "Vzz_1e21_V_per_m2": 11.2, "asymmetry": 0.29, "Vzz_axis": "at 42° to its shortest bond (to Al)"}}, "mean_isomer_shift_mm_per_s": 0.85}, "structure": {"cell": {"a": 9.597, "b": 4.161, "c": 6.749, "beta": 90.29}, "sites": [["Sc", "2a", 0, 0, 0], ["Sc", "2a", 0.1571, 0, 0.5054], ["Ir", "2a", 0.2819, 0, 0.0017], ["Ir", "2a", 0.8685, 0, 0.5055], ["Ga", "2a", 0.4422, 0, 0.7011], ["Ga", "2a", 0.4424, 0, 0.3021], ["Ga", "2a", 0.7094, 0, 0.8027], ["Al", "2a", 0.7217, 0, 0.1988]], "relaxed_in": "r²SCAN", "starting_structure": "a calculated one from the Open Quantum Materials Database"}, "ground_state": {"method": "r²SCAN", "program": "dft", "energy_above_hull_meV_per_atom": 78, "magnetic_order": "none"}, "notes_on_the_results": {"notes": ["The parameters are for atoms at rest. Velocities are for the γ ray of 73 keV. The splitting has the sign of eQVzz, for the ground level's tabulated quadrupole moment Q of +751 mb (Stone, IAEA, INDC(NDS)-0833, 2021). A site's number counts its element's sites in the structure's order.", "By Löwdin's projections in the DFT code, Ir1's d orbitals hold 8.17 electrons, and dxy + dx²−y² − (dxz + dyz)/2 − dz² is +0.01, with z along the axis of Vzz; Ir2's d orbitals hold 8.16 electrons, and dxy + dx²−y² − (dxz + dyz)/2 − dz² is +0.02, with z along the axis of Vzz. These counts move charge from anions to cations, so they compare only between sites with like neighbours, and to about 0.03 electron. A positive imbalance makes Vzz more positive, but uneven p orbitals, which aren't counted, often outweigh it.", "The isomer shift is against Ir metal, from the density at the nucleus by a straight line that is fitted to the measured shifts of 7 sites. So few sites make the known error itself unsure, and five of them are complex ions, which we calculated in salts of our own choice."]}, "run_times": {"this_property": ["r²SCAN single point with electric field gradients (8 atoms, 2,916 k-points): 54 s on 16 vCPUs (Intel Xeon).", "r²SCAN single point with electric field gradients on a coarser k-mesh as a check (8 atoms, 1,350 k-points): 77 s on 4 vCPUs (Intel Xeon).", "r²SCAN single point (8 atoms, 768 k-points): 25 s on 16 vCPUs (AMD EPYC).", "Together these used 26 vCPU-minutes."]}}